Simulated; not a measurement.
{"formula": "ZnGa2Se4", "space_group": "I-4", "property": "the band gap in the modified Becke–Johnson potential, a semilocal stand-in for a hybrid", "method": {"name": "the mBJ potential, starting from the crystal as relaxed in r²SCAN", "program": "VASP 6.6.1", "run_in": "mBJ", "in_general": "Tran and Blaha's potential (2009) is made for gaps. It is self-consistent on the ground state's structure and magnetic order, without spin–orbit coupling. In our tests against measured gaps, it erred by 0.2 eV without bias for 29 common s–p semiconductors, where r²SCAN was 0.55 too low. mBJ averaged 0.7 too low for wide-gap insulators, 0.4 for empty d shells and 1.3 for copper(I). Open d shells can be far off. VASP gives the potential and its levels, and our own scripts find the band edges.", "caveats": ["The authors of mBJ fitted its two parameters to the measured band gaps of 23 solids, and this crystal may have been among them."]}, "structure": {"cell": {"a": 5.569, "c": 10.929}, "sites": [["Zn", "2a", 0, 0, 0], ["Ga", "2b", 0, 0, 0.5], ["Ga", "2c", 0, 0.5, 0.25], ["Se", "8g", 0.2362, 0.257, 0.6322]], "relaxed_in": "r²SCAN", "starting_structure": "a calculated one from the Materials Project"}, "values": {"band_gap_in_mBJ_in_eV": 2.6, "excess_of_the_least_direct_gap_over_the_band_gap_in_mBJ_in_eV": 0}, "notes_on_the_results": {"notes": ["Band gap in mBJ, by VASP, on the structure that r²SCAN gave: 2.60 eV, direct, at Γ.", "The potential's strength c, which follows from the cell's mean of |∇ρ|/ρ, is 1.26. Becke and Johnson's own potential has c = 1.", "Band gap in r²SCAN itself, by our DFT code in the ground state: 2.04 eV, direct, at Γ."]}, "run_times": {"this_calculation": ["VASP, mBJ ground state and band-edge search (7 atoms, 4×4×4 k-mesh): 68 s on 16 vCPUs (Intel Xeon)."]}}